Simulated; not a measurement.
{"formula": "Rb4NpSe5", "space_group": "I4", "property": "relaxed structure and formation energy", "method": {"name": "r²SCAN+rVV10", "program": "dft", "known_error": "On compounds of Pa to Cm in our tests, with or without rVV10, it missed over 50 measured formation enthalpies by 0.07 to 0.08 eV per atom and 147 volumes by 2.2% on average."}, "notes": ["A learned potential took the relaxation's first steps, and DFT finished it. No distortion of lower symmetry was looked for, except any that an order of spins or orbitals brings, so the crystal may be unstable against one.", "The values with spin–orbit coupling rest on a further run, with no atom moved and the spins started along c. All the others leave it out. With Pa to Cm we haven't tested the coupling's effect on the formation energy against measurement, and it can differ much between functionals and between programs.", "The hull is built from a list of measured and predicted phases of these elements, in the same method. Most of those were relaxed by a learned potential and then loosely by DFT, which in a few left the potential's cell as it was.", "In our tests the cohesive energies of Th to Cm missed by up to 1 eV per atom.", "The states at the Fermi level are averaged over about 0.1 eV.", "A label such as Se1 counts that element's sites, in the structure's order.", "The formation energy is relative to bcc Rb, α-Np and trigonal Se.", "Our list of phases has no other structure of this formula, so none was compared.", "A partly filled 5f shell has several states in r²SCAN, and a calculation can end in one that is up to 0.1 eV per atom above the lowest, with another gap and another ranking of the magnetic orders.", "The moments on neptunium are the spins alone, without the orbital moment, which opposes the spin and is usually as large or larger. The real moments on neptunium, and their order, may be quite different, or they may vanish.", "Neptunium has no stable isotope, so this crystal is radioactive.", "r²SCAN puts the filled 5f levels of neptunium too high and the empty ones too low, which can close a gap, and then makes its magnetic order unreliable.", "r²SCAN+rVV10 can give a metal moments that are too large, or that the real one lacks, and can choose the wrong order."], "caution": "Some of these results are doubtful; see the notes after them.", "structure": {"cell": {"a": 10.378, "c": 6.671}, "sites": [["Rb", "8c", 0.0825, 0.3047, 0], ["Np", "2a", 0, 0, 0.4657], ["Se", "2a", 0, 0, 0.0622], ["Se", "8c", 0.0853, 0.2429, 0.502]], "relaxed_in": "r²SCAN+rVV10", "before_relaxation": {"source": "a calculated one from the Alexandria database", "space_group": "I4", "cell": {"a": 10.651, "c": 6.813}, "sites": [["Rb", "8c", 0.0976, 0.2991, 0], ["Np", "2a", 0, 0, 0.4711], ["Se", "2a", 0, 0, 0.0815], ["Se", "8c", 0.0767, 0.2386, 0.5011]]}}, "values": {"formation_energy_eV_per_atom": -1.266, "energy_above_hull_meV_per_atom": 144, "cohesive_energy_eV_per_atom": 3.44, "band_gap_eV": 0.0, "states_at_fermi_level_per_eV_per_atom": 0.56, "unenhanced_sommerfeld_coefficient_mJ_per_K2_per_mol_of_atoms": 1.33, "density_g_per_cm3": 4.5, "volume_Å3_per_atom": 35.92, "magnetic_order": "ferromagnetic", "kind_of_order_is_decided_in_this_method": false, "net_moment_μB_per_formula_unit": 1.0, "formation_energy_with_spin_orbit_eV_per_atom": -1.276, "band_gap_with_spin_orbit_eV": 0.0, "states_at_fermi_level_with_spin_orbit_per_eV_per_atom": 0.58, "dimensions_of_bonding": 3, "is_polar": true, "nearest_neighbours_Å": {"Np–Se": 2.68, "Rb–Se": 3.3}, "neighbours": {"Rb": "6 Se at 3.30 to 3.70 Å [RbSe₆ octahedron, uneven bonds, angles 66 to 104°]", "Np": "5 Se (4 at 2.68 and 1 at 2.69 Å) [NpSe₅ square pyramid]", "Se1": "1 Np at 2.69 Å and 4 Rb at 3.30 Å", "Se2": "1 Np at 2.68 Å and 5 Rb at 3.38 to 3.70 Å"}, "lowest_mixture_of_other_formulas": [{"formula": "Rb2NpSe3", "space_group": "C2/m", "share_of_atoms": 0.6, "formation_energy_eV_per_atom": -1.604, "structure_is_from": "Alexandria"}, {"formula": "Rb2Se2", "space_group": "Pbam", "share_of_atoms": 0.4, "formation_energy_eV_per_atom": -1.117, "structure_is_by_analogy": true}], "energy_above_that_mixture_meV_per_atom": 144}, "notes_on_the_results": {"notes": ["The magnetic order is undecided, since the lowest states are too close to rank with confidence."]}, "run_times": {"relaxation_and_ground_state": ["The learned potential PET-OMat, first guess at the structure, which DFT may not use (10 atoms): 13 s on 4 vCPUs (AMD EPYC).", "r²SCAN+rVV10 single point, 5 runs (10 atoms): from 42 s (96 k-points, light settings) to 3.8 min (32 k-points, spin-polarised) on 4 vCPUs (Intel Xeon), summing to 7.9 min.", "r²SCAN+rVV10 single point, 6 runs (spin-polarised, light settings): from 32 s (10 atoms, 96 k-points) to 9.0 min (40 atoms, 48 k-points) on 16 vCPUs (Intel Xeon), summing to 14 min.", "r²SCAN+rVV10 relaxation, 3 runs (spin-polarised): from 6.2 min (10 atoms, 256 k-points, 5 steps) to 8.9 min (20 atoms, 128 k-points, 5 steps) on 16 vCPUs (Intel Xeon), summing to 23 min.", "r²SCAN+rVV10 single point with band energies, 3 runs (10 atoms, 256 k-points, spin-polarised): from 1.9 min (bands at 17 k-points) to 3.2 min (bands at 45 k-points) on 16 vCPUs (Intel Xeon), summing to 7.2 min.", "r²SCAN+rVV10 single point with density of states (10 atoms, 81 k-points, 648-point k-mesh for the density of states, spin-polarised): 93 s on 16 vCPUs (Intel Xeon).", "r²SCAN+rVV10+SOC single point with density of states (10 atoms, 81 k-points, 648-point k-mesh for the density of states): 7.3 min on 16 vCPUs (Intel Xeon).", "Together these used 15 vCPU-hours."]}}